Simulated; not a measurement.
{"formula": "Y2Sc4C3S3", "space_group": "C2/c", "property": "relaxed structure and formation energy", "method": {"name": "r²SCAN", "program": "dft", "known_error": "On compounds other than oxides and halides in our tests, it missed measured formation enthalpies by 0.06 eV per atom and volumes by 1.6% on average. Its competing phases and elements may have used one too. Put on one zero, their energies agreed within 0.13 meV per atom in nine of ten, but about one magnetic run in fifty ended in another state."}, "notes": ["A learned potential took the relaxation's first steps, and DFT finished it. No distortion of lower symmetry was looked for, except any that an order of spins or orbitals brings, so the crystal may be unstable against one.", "The hull is built from a list of measured and predicted phases of these elements, in the same method. Most of those were relaxed by a learned potential and then loosely by DFT, which in a few left the potential's cell as it was.", "In our tests the cohesive energies of 22 transition metals missed by 0.4 eV per atom on average, and a compound carries its elements' errors in proportion.", "A label such as Sc1 counts that element's sites, in the structure's order.", "Our list of phases has no other structure of this formula, so none was compared."], "caution": "Some of these results are doubtful; see the notes after them.", "values": {"formation_energy_eV_per_atom": -1.5, "energy_above_hull_meV_per_atom": 47, "cohesive_energy_eV_per_atom": 6.17, "band_gap_eV": 0.16, "gap_is_direct": false, "least_direct_gap_eV": 0.68, "density_g_per_cm3": 4.07, "volume_Å3_per_atom": 16.66, "magnetic_order": "none", "dimensions_of_bonding": 3, "is_polar": false, "nearest_neighbours_Å": {"Sc–C": 2.31, "Y–C": 2.44, "Sc–S": 2.71}, "neighbours": {"Y": "3 C (1 at 2.44 and 2 at 2.50 Å), 3 S at 2.77 Å, 8 Sc at 3.28 to 3.55 Å and 2 Y at 3.34 and 3.50 Å [YC₃S₃ octahedron, angles 84 to 96°]", "Sc1 and Sc2": "3 C at 2.31 to 2.40 Å, 3 S at 2.71 to 2.72 Å, 6 Sc at 3.18 to 3.68 Å and 4 Y at 3.28 to 3.55 Å [ScC₃S₃ octahedron, angles 79 to 97°]", "C1": "4 Sc at 2.39 Å and 2 Y at 2.44 Å", "C2": "4 Sc (2 at 2.31 and 2 at 2.40 Å) and 2 Y at 2.50 Å", "S1 and S2": "4 Sc at 2.71 to 2.72 Å and 2 Y at 2.77 Å"}, "lowest_mixture_of_other_formulas": [{"formula": "Sc2CS", "space_group": "R-3m", "share_of_atoms": 0.667, "formation_energy_eV_per_atom": -1.551, "structure_is_from": "Alexandria"}, {"formula": "Y2CS", "space_group": "R-3m", "share_of_atoms": 0.333, "formation_energy_eV_per_atom": -1.54, "structure_is_from": "Alexandria"}], "energy_above_that_mixture_meV_per_atom": 47}, "structure": {"cell": {"a": 10.617, "b": 6.127, "c": 12.784, "beta": 105.97}, "sites": [["Y", "8f", 0.0476, 0.0831, 0.8923], ["Sc", "8f", 0.1171, 0.4187, 0.1001], ["Sc", "8f", 0.2156, 0.4165, 0.3999], ["C", "4c", 0.25, 0.25, 0], ["C", "8f", 0.0875, 0.2625, 0.5], ["S", "4e", 0, 0.5669, 0.25], ["S", "8f", 0.1751, 0.0922, 0.2498]], "relaxed_in": "r²SCAN", "before_relaxation": {"source": "a calculated one from the Open Quantum Materials Database", "space_group": "C2/c", "cell": {"a": 10.619, "b": 6.128, "c": 12.807, "beta": 105.96}, "sites": [["Y", "8f", 0.0473, 0.0833, 0.8919], ["Sc", "8f", 0.1171, 0.418, 0.1001], ["Sc", "8f", 0.2158, 0.4164, 0.3999], ["C", "4c", 0.25, 0.25, 0], ["C", "8f", 0.0875, 0.2624, 0.5], ["S", "4e", 0, 0.5653, 0.25], ["S", "8f", 0.1757, 0.0922, 0.2498]]}}, "notes_on_the_results": {"notes": ["With a gap as narrow as this crystal's, r²SCAN can put the wrong valley lowest, as it does in Ge.", "Through its 3 C and 3 S, Y shares a face with 1 Y, edges with 1 Y and 8 Sc, and corners with 1 Y (Y–C–Y 180°) and 8 Sc. Through its 3 C and 3 S, each Sc shares a face with 1 Sc, edges with 4 Y and 5 Sc, and corners with 4 Y and 5 Sc (Sc–C/S–Sc 140 to 180°).", "The formation energy is relative to hcp Y (ferromagnetic in r²SCAN, unlike the real metal; the moments lower that metal by about 40 meV per Y atom), hcp Sc (ferromagnetic in r²SCAN, unlike the real metal; the moments lower that metal by about 40 meV per Sc atom), graphite and orthorhombic S₈.", "No moments survive from a start with parallel spins.", "The band gap is indirect, from Γ to the zone-boundary point k = (1, 0, 0). The least direct gap lies at the zone-boundary point k = (1, 0, 0). Here k is in the reciprocal axes of the conventional cell.", "In r²SCAN, a gap as narrow as this crystal's is often half the real one, or less."]}, "run_times": {"relaxation_and_ground_state": ["The learned potential PET-MAD, first guess at the structure, which DFT may not use (24 atoms): 10 s on 4 vCPUs (Intel Xeon).", "r²SCAN single point, 4 runs (24 atoms): from 11 s (32 k-points, spin-polarised, light settings) to 15 s (108 k-points) on 16 vCPUs (AMD EPYC), summing to 52 s.", "r²SCAN single point (24 atoms, 32 k-points, light settings): 13 s on 4 vCPUs (AMD EPYC).", "r²SCAN relaxation (24 atoms, 50 k-points, 5 steps): 13 s on 16 vCPUs (AMD EPYC).", "r²SCAN single point with band energies, 2 runs (24 atoms, 64 k-points): 9 s (bands at 17 k-points) and 27 s (bands at 102 k-points) on 16 vCPUs (AMD EPYC).", "Together these used 28 vCPU-minutes."]}}